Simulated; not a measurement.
{"formula": "BaZrO3", "space_group": "Pm-3m", "property": "point defect", "of": {"defect": "O vacancy"}, "method": {"name": "HSE06 supercell at one k-point, with the atoms held where r²SCAN left them after a search in PBEsol, and corrected for its size", "program": "VASP 6.6.1, with our DFT code for the band gap and the permittivities, and pydefect 0.10.1 for the correction", "known_error": "Seven anion vacancies' levels were 0.5 eV from measured ones on average."}, "notes": ["Charges from +2 to 0 were calculated, in a supercell of 60 atoms whose images lie 10.3 Å apart. There, at one mean-value k-point, away from Γ, VASP relaxed seven defect structures with PBEsol, and then, with r²SCAN, the best at each charge that the defect held. A relaxation stops, often at its first step in the second functional, once it is predicted to gain under 4 meV more in the first or 8 meV in the second, and that gain is counted. One that runs out of steps may have up to 50 meV left. The size correction (after Kumagai and Oba) uses a static permittivity of 54.", "The remaining notes are on the crystal's structure and ground state.", "The gap in r²SCAN is typically 20 to 30% too narrow, by our tests."], "caution": "Some of these results are doubtful; see the notes after them.", "values": {"host_band_gap_eV": 4.69, "stable_charges": [2, 1, 0], "further_charges_may_be_stable": true, "transition_levels": [{"charges": "+2/+1", "above_valence_band_eV": 3.35, "below_conduction_band_eV": 1.33}, {"charges": "+1/0", "above_valence_band_eV": 4.23, "below_conduction_band_eV": 0.46}]}, "structure": {"cell": {"a": 4.205}, "sites": [["Ba", "1a", 0, 0, 0], ["Zr", "1b", 0.5, 0.5, 0.5], ["O", "3c", 0, 0.5, 0.5]], "relaxed_in": "r²SCAN", "starting_structure": "a measured one from the Crystallography Open Database"}, "ground_state": {"method": "r²SCAN", "program": "our DFT code", "energy_above_hull_meV_per_atom": 0, "magnetic_order": "none"}, "notes_on_the_results": {"notes": ["VASP then ran HSE06 on three of the defect's structures and on the perfect cell, with the atoms held. Those are the states that were stable in r²SCAN or might become so, and the hybrid hasn't tested any other charge. The valence-band top is the perfect cell's highest level, moved by r²SCAN's step from its k-point to the true top, and the gap of 4.7 eV is HSE06's by our DFT code.", "As the Fermi level rises through the gap, the defect's charge goes from +2 to +1, then 0. (+2/+1) lies 3.35 eV above the valence-band top and 1.33 eV below the conduction-band bottom. (+1/0) lies 4.23 eV above the valence-band top and 0.46 eV below the conduction-band bottom. No negative state was found to be stable in the gap.", "Counting from the valence-band top, the study from r²SCAN's energies, in the same gap, has (+2/+1) at 3.37 eV; (+1/0) at 4.27 eV.", "At a charge of +2, its 2 nearest Zr (at first 2.10 Å away) move about 0.2 Å outwards. At a charge of +1, with one unpaired electron and 42% of the atoms' spin on two Zr, its 2 nearest Zr (at first 2.10 Å away) move about 0.1 Å outwards. At a charge of 0, its 2 nearest Zr (at first 2.10 Å away) move by under 0.05 Å on average.", "No run was made at a negative charge, since the search stops where PBEsol shows no level of the defect's own for more electrons, so such a state isn't ruled out.", "HSE06 often makes so wide a gap too narrow, by a few tenths of an eV or, in the widest, by over 2 eV, so levels may lie further from one edge or both than is given, and one just inside the true gap may be missed."]}, "run_times": {"this_property": ["Our DFT code, r²SCAN single point (5 atoms, 128 k-points): 2 s on 4 vCPUs (AMD EPYC).", "Our DFT code, HSE06 single point with band energies (5 atoms, 5×5×5 k-mesh, bands at 1 k-point): 8 s on 16 vCPUs (AMD EPYC).", "Our DFT code, r²SCAN single point with band energies (5 atoms, 256 k-points, bands at 4 k-points): 4 s on 4 vCPUs (AMD EPYC).", "Our DFT code, r²SCAN DFPT Γ-point phonons, permittivity and Born charges with their ground state (5 atoms, 128 k-points, 128-point k-mesh for the density and further k-points of its own for the field's response): 17 s on 4 vCPUs (AMD EPYC).", "pydefect, finite-size charge corrections, 8 runs: 2 to 3 s each on 4 vCPUs, summing to 19 s.", "Its runs, timed or not, include those on the perfect crystal, and the semilocal search for the defect's structures."]}}